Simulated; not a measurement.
{"formula": "BiTeI", "space_group": "P3m1", "property": "the optical frequencies, with the atoms that move in each", "method": {"name": "lattice dynamics at Γ, starting from the crystal as relaxed in BEEF-vdW", "program": "VASP 6.6.1", "run_in": "BEEF-vdW", "as_run": ["VASP calculated the vibrations at Γ from displacements in BEEF-vdW, for the relaxed crystal."], "in_general": "The harmonic frequencies at the zone centre of the primitive cell are calculated in the ground state's own method and magnetic order, for a metal or an insulator. They leave out the longitudinal shift, anharmonicity and the rest of the zone, so they can't show that a crystal is stable. Against 15 or more crystals' measurements, r²SCAN's and HSE06's highest frequency was typically 2 or 3% off, more if soft. Our DFT code gives the force constants, or VASP the forces on displaced atoms, from which our own scripts take them. The scripts impose the crystal's symmetry and the acoustic sum rule, and find the modes.", "caveats": ["It is sometimes given in P3, a subgroup of this structure's P3m1."]}, "notes": ["VASP calculated the vibrations at Γ from displacements in BEEF-vdW, for the relaxed crystal."], "values": {"lowest_optical_vibration_at_Γ_in_cm⁻¹": 54, "highest_vibration_at_Γ_without_the_longitudinal_shift_in_cm⁻¹": 142}, "structure": {"cell": {"a": 4.465, "c": 7.534}, "sites": [["Bi", "1a", 0, 0, 0], ["Te", "1b", "1/3", "2/3", 0.2268], ["I", "1c", "2/3", "1/3", 0.7186]], "relaxed_in": "BEEF-vdW", "starting_structure": "a calculated one from the Materials Project"}, "notes_on_the_results": {"notes": ["Optical vibrations at Γ in cm⁻¹, each with the element that has the largest share of its kinetic energy: 54 (×2, 66% I), 93 (70% I), 100 (×2, 72% Te), 142 (50% Te). In a polar crystal these are the transverse frequencies.", "Each element's frequency in cm⁻¹, if one of its atoms moved in every primitive cell, all in step, with the other atoms held, as a root mean square over sites and directions: Bi 74, Te 94 and I 63. The root mean square of all the frequencies at Γ, with the three acoustic ones as zero, is 78 cm⁻¹."]}, "run_times": {"this_calculation": ["VASP, BEEF-vdW forces in one displaced cell for Γ phonons, 12 runs (3 atoms): from 46 s (196 k-points) to 3.4 min (847 k-points) on 16 vCPUs, summing to 20 min."]}}